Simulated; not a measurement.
{"formula": "BaCaAgBi", "space_group": "F-43m", "property": "refractive index and optical absorption", "method": {"name": "r²SCAN with spin–orbit coupling, by independent particles, with the shift that would give HSE06's gap without the coupling, and without excitons, local fields or phonons", "program": "dft", "known_error": "In our tests it missed 15 measured gaps of compounds of Tl, Pb or Bi by 0.4 eV on average, mostly too low, and eight refractive indices were 4% too high."}, "notes": ["Each transition is smeared by 0.1 eV, which limits how well an onset is placed.", "The onsets share the error of HSE06's gap. In our tests on 80 compounds of Cu or Ag, HSE06 missed the measured gap by 0.35 eV on average, and was usually too narrow.", "The remaining notes are on the crystal's structure and ground state.", "The ground state's two gaps alone don't show whether spin–orbit coupling has inverted the bands."], "caution": "Some of these results are doubtful; see the notes after them.", "structure": {"cell": {"a": 8.002}, "sites": [["Ba", "4a", 0, 0, 0], ["Ca", "4b", 0.5, 0.5, 0.5], ["Ag", "4c", 0.25, 0.25, 0.25], ["Bi", "4d", 0.75, 0.75, 0.75]], "relaxed_in": "r²SCAN+rVV10", "starting_structure": "a calculated one from the Alexandria database"}, "values": {"refractive_index_at_long_wavelengths": 6.67, "electronic_permittivity": 44.4, "refractive_index_at_589_nm": 3.53, "abbe_number": null, "onset_of_direct_absorption_at_1_per_μm_eV": 0.51, "onset_above_band_gap_eV": 0.38, "onset_of_direct_absorption_at_10_per_μm_eV": 0.51, "direct_absorption_at_589_nm_per_μm": 48, "efficiency_of_an_ideal_solar_cell_0.5_μm_thick_by_direct_absorption_percent": 0.3}, "ground_state": {"method": "r²SCAN+rVV10", "program": "dft", "energy_above_hull_meV_per_atom": 130, "magnetic_order": "none"}, "notes_on_the_results": {"notes": ["Every transition is moved down by 0.04 eV, which without the coupling would make the least direct gap 0.61 eV, as in HSE06. The coupling narrows r²SCAN's least direct gap by 0.10 eV, to 0.55 eV, which the shift makes 0.51 eV. It narrows r²SCAN's band gap by 0.06 eV, and the same change turns the 0.18 eV in HSE06 into 0.13 eV.", "Up to 8 eV, the mean ε₂, smoothed by 0.1 eV, has peaks of 72 at 0.7 eV, 16 at 2.2 eV, 6.0 at 4.7 eV and 2.8 at 6.9 eV.", "Light of 589 nm lies above the direct gap, so the index there is the real part of a complex one, which we haven't tested and which can change fast with the wavelength. The index doesn't rise from 656 nm to 486, where it is 3.11 and 2.51, so it has no Abbe number.", "Sunlight (AM1.5G) offers 69.0 mA/cm² above the band gap of 0.13 eV, of which a film 500 nm thick on a mirror, with no reflection at its front, absorbs 66.6 by direct transitions. With only the radiative loss of a perfect absorber with that gap, a film's efficiency would be 0.3%.", "Without the coupling, by the same functional and shift, absorption would reach 1 per μm at 0.61 eV, which is 0.43 eV above its band gap of 0.18 eV; at 589 nm the absorption would be 26 per μm and the index 3.23; a film's efficiency would be 0.9%.", "The remaining notes are on the crystal's structure and ground state.", "In r²SCAN+rVV10, a gap as narrow as this crystal's is often half the real one, or less."]}, "run_times": {"this_property": ["r²SCAN single point, 2 runs (4 atoms): 5 s (4×4×4 k-mesh) and 8 s (7×7×7 k-mesh) on 4 vCPUs (AMD EPYC).", "r²SCAN single point with band energies, 6 runs (4 atoms, 6×6×6 k-mesh): from 8 s (bands at 39 k-points) to 11 s (bands at 18 k-points) on 4 vCPUs (AMD EPYC), summing to 57 s.", "HSE06 single point with band energies, 4 runs (4 atoms, 5×5×5 k-mesh): from 16 s (bands at 11 k-points) to 20 s (bands at 10 k-points) on 16 vCPUs (AMD EPYC), summing to 75 s.", "r²SCAN+SOC single point with band energies (4 atoms, 5×5×5 k-mesh, with a search for the band edges over many further k-points): 11 s on 16 vCPUs (AMD EPYC).", "r²SCAN+SOC ground state and band symmetries (4 atoms, 6×6×6 k-mesh): 13 s on 16 vCPUs (AMD EPYC).", "r²SCAN+SOC single point with independent-particle optics (4 atoms, 6×6×6 k-mesh, 30×30×30 k-mesh for the optics, 120 bands): 2.2 min on 16 vCPUs (AMD EPYC).", "r²SCAN single point with independent-particle optics (4 atoms, 6×6×6 k-mesh, 30×30×30 k-mesh for the optics, 60 bands): 38 s on 16 vCPUs (AMD EPYC).", "r²SCAN single point with independent-particle optics (4 atoms, 7×7×7 k-mesh, 60 bands, k·p interpolation between the k-points): 19 s on 4 vCPUs (AMD EPYC).", "Together these used 78 vCPU-minutes."]}}